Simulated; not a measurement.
{"formula": "Nb2O2(Se2O5)(SeO3)2", "space_group": "Pc", "property": "point defect", "of": {"defect": "V on Nb's site", "site": ["Nb", "2a", 0.3496, 0.4932, 0.8893]}, "method": {"name": "r²SCAN supercell at one k-point, searched from several starting structures in PBEsol, corrected for its size, and set against HSE06's band edges", "program": "VASP 6.6.1, with our DFT code for the band edges and the permittivity, and pydefect 0.10.1 for the correction", "known_error": "Twenty-nine levels of Ti to Cu, nearly all in tetrahedral semiconductors, were 0.2 eV from measured ones on average, but both in gaps of over 3.5 eV were 0.8 too high; formation energies were 0.5 eV off for Schottky and Frenkel pairs, nearly all in halides, and a like calculation of neutral oxygen vacancies was 0.8 eV off."}, "notes": ["An electron that might trap itself beside it wasn't sought. Only the nearest neighbours are listed, so longer bonds may be left out.", "The remaining notes are on the crystal's structure and ground state.", "The gap in r²SCAN is typically 20 to 30% too narrow, by our tests."], "caution": "Some of these results are doubtful; see the notes after them.", "values": {"stable_charges": null, "transition_levels": null}, "structure": {"cell": {"a": 11.461, "b": 6.724, "c": 7.59, "beta": 108.95}, "sites": [["Nb", "2a", 0, 0.0043, 0], ["Nb", "2a", 0.3496, 0.4932, 0.8893], ["Se", "2a", 0.0126, 0.4442, 0.7393], ["Se", "2a", 0.336, 0.0567, 0.1524], ["Se", "2a", 0.6613, 0.4824, 0.4333], ["Se", "2a", 0.6739, 0.0709, 0.7794], ["O", "2a", 0.0034, 0.0781, 0.2282], ["O", "2a", 0.011, 0.2871, 0.5592], ["O", "2a", 0.168, 0.4784, 0.8323], ["O", "2a", 0.1828, 0.0144, 0.0538], ["O", "2a", 0.3327, 0.2156, 0.3279], ["O", "2a", 0.3552, 0.4212, 0.6647], ["O", "2a", 0.3595, 0.2133, 0.9899], ["O", "2a", 0.5305, 0.4727, 0.5034], ["O", "2a", 0.5879, 0.0995, 0.3288], ["O", "2a", 0.6775, 0.246, 0.964], ["O", "2a", 0.7669, 0.4157, 0.626], ["O", "2a", 0.8205, 0.0212, 0.3891], ["O", "2a", 0.9921, 0.287, 0.9028]], "relaxed_in": "r²SCAN", "starting_structure": "a calculated one from the Materials Project"}, "ground_state": {"method": "r²SCAN", "program": "our DFT code", "energy_above_hull_meV_per_atom": 0, "magnetic_order": "none"}, "notes_on_the_results": {"notes": ["Charges from +4 to −4 were calculated, in a supercell of 76 atoms whose images lie 10.1 Å apart. There, at one mean-value k-point, away from Γ, VASP relaxed 46 defect structures with PBEsol, and then, with r²SCAN, the best at each charge that the defect held. A relaxation stops, often at its first step in the second functional, once it is predicted to gain under 4 meV more in the first or 8 meV in the second, and that gain is counted. One that runs out of steps may have up to 50 meV left. The size correction (after Kumagai and Oba) uses a static permittivity of 12.0 to 19.3 by axis. Of two sites it is on the one that is lowest at a charge of 0, by 0.01 eV in PBEsol. Its other charges were started only there, and on another site its levels may differ.", "The band edges are HSE06's, by our DFT code, 3.7 eV apart. Aligned by the mean electrostatic potential, HSE06's valence-band top lies 0.57 eV below r²SCAN's, and its conduction-band bottom 0.34 eV above r²SCAN's, whose gap is 2.80 eV with the supercell's settings. Unless it is said below, a deep level stays put while those edges move, so its depth changes by that edge's shift.", "The defect's levels aren't settled, since at a charge of +4 the whole cell rearranged. Started from the same rearrangement, the perfect supercell gains nothing that matters in PBEsol, so the rearrangement is the defect's own, and reaches too far for this cell.", "The study goes on without counting those runs of the defect, so none of the numbers below is settled. As the Fermi level rises through the gap, the defect's charge goes from +3 to +1, then 0, then −1, then −2, then −3. (+3/+1) lies 0.49 eV above the valence-band top and 3.22 eV below the conduction-band bottom. It takes more than one electron at once, but there the charge +2 lies 0.08 eV higher, so near that a negative U isn't shown. (+1/0) lies 0.62 eV above the valence-band top and 3.09 eV below the conduction-band bottom: its hole traps itself on and around one O (one with 1 Se neighbour). That comes from the closed shell's own orbital, counted from the band edge, which avoids the self-interaction that spreads such a carrier. This level moves with that edge, so HSE06's shift is no part of its depth. In our tests a carrier that spreads this far over its neighbours came out 0.2 to 0.3 eV too deep in a cell of the usual size. This study doesn't try the perfect crystal, which may trap a hole as deeply by itself. (0/−1) lies 2.06 eV above the valence-band top and 1.65 eV below the conduction-band bottom. (−1/−2) lies 2.73 eV above the valence-band top and 0.98 eV below the conduction-band bottom. (−2/−3) lies 3.53 eV above the valence-band top and 0.18 eV below the conduction-band bottom.", "At a charge of 0, it has 6 O at 1.65 to 2.09 Å, where Nb had 6 O at 1.79 to 2.15 Å. At a charge of −1, with one unpaired electron and 85% of the atoms' spin on one V, it has 6 O at 1.67 to 2.09 Å, where Nb had 6 O at 1.79 to 2.15 Å. At a charge of −2, with two unpaired electrons and 82% of the atoms' spin on one V, it has 6 O at 1.94 to 2.04 Å, where Nb had 6 O at 1.79 to 2.15 Å. At a charge of −3, with three unpaired electrons and 66% of the atoms' spin on one V, it has 6 O at 1.93 to 2.08 Å, where Nb had 6 O at 1.79 to 2.15 Å. At a charge of +3, with one unpaired electron and 87% of the atoms' spin on two O, it has 5 O at 1.67 to 1.99 Å, where Nb had 6 O at 1.79 to 2.15 Å (of which 1 O is now 2.18 Å away), and lies 0.5 Å off the site, and one O atom has moved 1.5 Å off its site, and two O have formed a bond of 1.33 Å. At a charge of +1 the defect has the trapped hole. 26% of its orbital is on one O, with 21% on one Se and 29% in all on two more O nearby. The first O's bond to Se, of 1.63 Å, hardly changes.", "Formation energy, not settled: 0.23 eV with the Fermi level in mid-gap (−1.37 eV at the valence-band top and −2.59 eV at the conduction-band bottom), under the conditions of growth that favour the defect most, with chemical potentials, counted from the elements at 0 K, of −6.13 eV for V and −7.39 eV for Nb, in equilibrium with O₂ gas at 1000 K and 1 bar, elemental Se and solid NbVO₅ from the Materials Project. Where the energy is below zero, the defect would form until it had moved the Fermi level.", "At a charge of −1 the defect can capture a hole from the valence-band top, which frees 2.06 eV. Its luminescence isn't settled, since its levels aren't, so these numbers are only for information. The atoms then move, by 2.0 amu^½ Å in mass-weighted distance, and give 0.79 eV to phonons, so the emission peaks at 1.27 eV. Of that relaxation, 0.30 eV is the correction for the cell's size, mostly for the ions' polarisation beyond it. The motion and its forces are only those within the cell. By the forces that set off that motion, the phonons' mean energy is 85 meV, and so the Huang–Rhys factor is 9.3. That makes the band 0.61 eV wide at half its height in the cold, and 0.64 eV at 300 K. The two states' parabolas cross 0.50 eV up, which is the classical barrier to capture without light. Any error in HSE06's gap passes into these energies.", "At a charge of +4 at least one starting structure didn't settle, or rearranged the whole cell, and is left out. Where V has a partly filled d or f shell, its levels are less sure, since r²SCAN misplaces such a shell. The spin isn't settled, since with one unpaired electron the charge of −3 lies only about 0.08 eV higher than with three. That near the conduction-band bottom, and at so high a charge, (−2/−3) may not lie in the gap at all, given the error of the correction for the cell's size.", "These further numbers aren't settled. A state at a charge of +4 isn't counted, since the whole cell rearranged. A state at a charge of −4 isn't counted, since a carrier is too loosely held for this method to be trusted on its energy. If they are counted, then by r²SCAN's own states, at +4, +3, +2, +1, 0, −1, −2, −3 and −4, without the trapped one, (+4/0) lies 0.91 eV above the valence-band top, and (−3/−4) lies 0.04 eV below the conduction-band bottom. A carrier in a wide orbital is counted from its band edge there, and moves with it from r²SCAN to HSE06. The energy of so spread an electron depends on the cell. At its one k-point, the perfect crystal's lowest empty level lies 0.00 eV above the conduction-band bottom."]}, "run_times": {"this_property": ["Our DFT code, r²SCAN single point (38 atoms, 18 k-points): 18 s on 4 vCPUs (AMD EPYC).", "Our DFT code, HSE06 single point with band energies (38 atoms, 18 k-points, bands at 1 k-point): 8.9 min on 16 vCPUs (Intel Xeon).", "Our DFT code, r²SCAN single point with band energies (38 atoms, 36 k-points, bands at 4 k-points): 10 s on 16 vCPUs (AMD EPYC).", "Our DFT code, r²SCAN DFPT Γ-point phonons, permittivity and Born charges with their ground state (38 atoms, 24 k-points, further k-points of its own for the field's response): 11 s on one H100 GPU.", "pydefect, finite-size charge corrections, 59 runs: 2 to 6 s each on 4 vCPUs, summing to 2.6 min.", "Its runs, timed or not, include those on the perfect crystal, and any on an element, but not those behind its hull of competing phases."]}}